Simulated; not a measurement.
{"film": "amorphous In–Al–Zn oxide (In:Al:Zn = 3:1:2)", "defect": "an oxygen vacancy", "series": "Oxygen vacancies in amorphous In–Al–Zn oxide (In:Al:Zn = 3:1:2), from site to site", "method": "Plane-wave PAW DFT in our DFT code, at the one k-point (¼, ¼, ¼) and at the film's own fixed lattice. r²SCAN found the structures, with the middle of a smooth cutoff at 330 eV in the searches and then at 540 eV. HSE06, DD-PBE0 and HISS are single points at those structures, at 510 eV. DD-PBE0 has 1/ε∞ = 0.274 of exact exchange, by the film's calculated ε∞, and HISS is a double range-separated hybrid. An even number of electrons was relaxed without spin, and then tested for a lower magnetic state in r²SCAN, but in the hybrids only at saddles with a narrow gap. \"HSE06, relaxed\" is no single point, but has each structure converged again in HSE06. At each charge DFT relaxed starting structures about the site, and for a full shell that stayed there a learned potential proposed more. The lowest form at the site was taken, which needn't be the lowest in the cell. Where hops were searched, it then settled, step by step, into any lower minimum that it reaches with its electrons kept, either over less than 0.2 eV or, if that minimum is no hop away, by a way no higher than its lowest hop. Values are for the settled form unless they say otherwise. A vacancy lies at that O site of the perfect film which is left over when all O are matched to those by the least movement, so it can move while trapped electrons stay on some of the same metals. An ionised one often settles at another site, and its main level then includes that move. Annealing, which wasn't done, would let an ionised one find lower sites and the glass close up further about it, and so raise its levels. Where no other start held two electrons, some moved metals or an O by 1 to 3 Å to make room for them, and how fast such a form arises is unknown. A formation energy has the Fermi level at the conduction edge, counts O from ½O₂ and H from ½H₂ at rest, and has Kumagai and Oba's correction for a charge's images. A level (q/q′) is the Fermi level at which those charges tie. Levels are counted from the same method's conduction edge in the perfect cell, with its atoms at rest, so a negative one is in the gap and a positive one in the band. That edge is at Γ, from a 2×2×2 mesh. Electrons that spread over more than a quarter of the atoms are the band's, and give no value. Atoms' shares and charges, lengths and harmonic wavenumbers are r²SCAN's. A free energy adds the ideal gas and three modes for each atom that comes or goes, and no other change in the film's vibrations or edges. To see whether the glass itself had relaxed, each full shell's form was undone, with any missing O put back in the best of up to 25 holes. A form one hop away wasn't, and may include such a gain. It's the end of one of the lowest few hops, and others may end lower. A metal counts as bonded to O and to H within 2.65 and 2.45 Å for In, 2.35 and 2.2 Å for Al and 2.5 and 2.25 Å for Zn. A bond to O is broken or made if it passes that by 0.15 Å on both sides. Coordinates are in Å from the O, the vacant site, the H or the middle of two H.", "film's_making": "The film is modelled by 6 cubic and periodic cells of 154 atoms, with no surface and no hydrogen of their own. They're fully oxidised (In at +3, Al at +3, Zn at +2), so no cation dopes them, and they have no carriers. A learned potential cooled each from a melt, at 30 K/ps from 1,900 to 700 K, at no pressure. Its cations began mixed at random, and cells so small can't show whether they would separate. r²SCAN relaxed the cells to zero pressure, though a cube keeps a shear stress, mostly of 1 to 2 GPa, and aged them: it put a vacancy (neutral, and +2) or a proton at each O, or a hydride beside each metal atom, relaxed, undid that and relaxed again, and kept forms that were over 0.04 eV lower with no O–O or metal–metal bond. A wider search can still find lower ones. A sputtered or ALD film isn't made so, and its structure may differ.", "known_errors": "A random sample of defects was repeated, across some tens of amorphous oxides of In or Sn with various other cations. At the same structures, 34 r²SCAN levels differed in VASP by 0.03 eV, and 70 formation energies by 0.05 (root mean squares; 2 and 4% of the gap). From each method's conduction edge, 136 levels lay on average 0.53 eV higher in r²SCAN than in the RPA with G₀W₀'s edge, and 0.38 higher in HSE06 (20 and 14% of G₀W₀'s gap). DD-PBE0's and HISS's differed from the RPA's by 2 and 4% of it (root mean squares), though their gaps are 19 and 23% wider. None of those was a one-electron level, or that of a hydroxyl's own search. The following tests are of the same methods in amorphous In–Ga–Zn oxides, and not in this film. At 34 sites r²SCAN's search was repeated with twice the effort and another seed. Of their 60 forms, 49 kept their energy within 0.05 eV. Seven came out lower, by up to 0.4 eV (about 30% of r²SCAN's gap), and four higher, by up to 0.75. Forms in five compositions were relaxed again in cells eight times as large, in r²SCAN at the lower cutoff and with no new search. Some bare vacancies then gave their electrons to the band, and fell by 0.4 to 1.5 eV (30% of r²SCAN's gap or more), so the small cell can hold forms that a film wouldn't. They were all three neutral ones whose filled level lay within 0.3 eV of the conduction edge, three of 13 from there to 0.7, and seven of nine at +1 within 0.6, but none of 13 deeper forms. With electrons kept at the defect, 39 levels moved by 0.05 eV (root mean square; 4% of that gap), and 81 formation energies by 0.06, but 20 others, in which more than five atoms move over 0.5 Å, by 0.18 (15%). Where the ionised vacancy barely stays at its site, how far it settles depends on the search. ", "lab_check": "Nothing that this method gives for defects in this film has been checked against measurements. Against six measured amorphous oxides with Sn or Mg, HSE06's gaps were on average 31% too narrow, and HISS's and DD-PBE0's 12 and 15% off (root mean squares). What follows is of the same method in oxides of In, Ga and Zn alone. We found no measured thermodynamic level or formation energy of this defect in an amorphous film, so those and their trends with composition are unchecked. In crystalline ZnO, each method makes the vacancy deep, with no stable +1 charge, as is observed. Its filled level's depth there was 32% (1.0 eV) less than its absorption peak's energy in HSE06, which misses our bar of 0.8 eV, and 9 to 11% less in DD-PBE0 and HISS. With no bar set, 53 neutral vacancies' filled levels in amorphous InGaZnO₄ were compared with the mean optical depths of states in two sorts of transistor, which were put down to vacancies only by comparison with DFT. On average HSE06's were 17 and 31% too shallow, DD-PBE0's 36 and 13% too deep, and HISS's within 15%. HSE06's gap of amorphous InGaZnO₄ is 21% under measured ones, and DD-PBE0's and HISS's are 8 to 9% over.", "cell": {"atoms": "In33 Al11 Zn22 O88", "side_Å": 12.48, "film's_density_g/cm³": 5.88}, "site": "cell 1, site 115 (InAlZn2), an O that was chosen at random, apart from its cell's others", "that_O_in_the_perfect_film": {"its_metals_(and_how_many_O_each_has)": "Al at 1.75 Å (4 O), Zn at 2.00 Å (4 O), Zn at 2.05 Å (4 O), In at 2.13 Å (6 O)", "Bader_charge_e": -1.46, "electron's_potential_energy_over_the_mean_at_O_eV": -0.47, "atoms_within_3.5_Å_xyz": "O 0.00 0.00 0.00; Al 0.95 1.35 -0.56; Zn 1.12 -1.37 0.95; Zn -1.09 -1.15 -1.30; In -1.43 0.34 1.55; O -2.50 -1.02 0.07; O 1.67 0.73 -2.02; O 1.87 1.97 0.79; O 0.35 -0.97 2.74; O 0.11 2.78 -1.12; O -0.13 -2.90 0.84; O -1.94 0.31 -2.38; O -2.42 1.93 0.51; O 2.91 -0.94 0.82; O -0.32 1.49 2.93; O -0.27 -2.66 -2.17; In -0.04 0.78 -3.41"}, "cell's_gap_eV": {"r²SCAN": 1.4, "HSE06": 2.49, "DD-PBE0": 3.41, "HISS": 3.39, "HSE06, relaxed": 2.54}, "calculated_static_permittivity_in_the_correction": 13.8, "charges": [{"charge": "+2", "starting_structures": "29, of which 1 went to another place or bonding", "film's_change": {"furthest_move": "O by 1.29 Å", "move_over_0.5_Å": "8 O, 1 Zn and 1 Al", "bonds_broken": "4 Zn–O", "bonds_made": "2 In–O, 1 Al–O and 3 Zn–O"}, "atoms_within_3.5_Å_xyz": "O 0.64 0.15 -1.49; Al 0.35 1.57 -0.47; O -1.32 1.54 0.22; Zn -0.93 -1.21 -1.46; In -1.40 0.12 1.79; Zn 1.34 -1.61 0.91; O -2.17 -0.99 0.06; O 1.61 1.91 0.73; O 0.43 -0.94 2.56; O -0.07 -2.86 0.74; O 2.86 -0.77 0.29; Zn 2.36 -0.78 -1.84; O -1.95 0.19 -2.50; O 0.15 3.04 -1.33; O -0.38 1.44 3.04; In -3.28 0.67 -0.97", "formation_energy_eV": {"r²SCAN": 3.58, "HSE06": 3.83, "DD-PBE0": 4.69, "HISS": 5.08, "HSE06, relaxed": 3.89}, "of_which_the_images'_correction_in_r²SCAN_eV": 0.47, "a_lower_form_one_hop_away": {"hop": "the vacancy moves", "barrier_in_r²SCAN_eV": 0.59, "formation_energy_eV": {"r²SCAN": 3.11, "HSE06": 3.24, "DD-PBE0": 4.06, "HISS": 4.23, "HSE06, relaxed": 3.24}}}, {"charge": "+1", "starting_structures": "5, of which 2 gave electrons to the conduction band", "trapped_electrons": {"of_the_highest_filled_level": "In with 4 O has 20% (and gains 0.46 e), Al with 4 O has 12% (and gains 0.13 e), Zn with 3 O has 6% (and gains 0.09 e)", "closest_of_those_metals": "Al–Zn at 2.87 Å, against 3.12 in the perfect film"}, "film's_change": {"furthest_move": "O by 1.21 Å", "move_over_0.5_Å": "3 O and 1 In", "bonds_broken": "1 In–O and 1 Zn–O", "bonds_made": "1 In–O, 1 Al–O and 2 Zn–O"}, "trapped_electrons'_Kohn–Sham_level_eV": {"r²SCAN": -0.29, "HSE06": -0.77, "DD-PBE0": -1.6, "HISS": -1.3, "HSE06, relaxed": -0.92}, "formation_energy_eV": {"r²SCAN": 4.66, "HSE06": 4.55, "DD-PBE0": 4.99, "HISS": 5.29, "HSE06, relaxed": 4.59}, "of_which_the_images'_correction_in_r²SCAN_eV": 0.06}, {"charge": "0", "starting_structures": "35, of which 9 gave electrons to the conduction band", "trapped_electrons": {"of_the_highest_filled_level": "In with 4 O has 15% (and gains 0.86 e), Zn with 3 O has 12% (and gains 0.33 e), Al with 3 O has 12% (and gains 0.18 e)", "closest_of_those_metals": "In–Zn at 2.66 Å, against 3.12 in the perfect film"}, "film's_change": {"furthest_move": "Zn by 1.31 Å", "move_over_0.5_Å": "2 Zn and 1 O", "bonds_broken": "2 Zn–O", "bonds_made": "1 Al–O and 2 Zn–O"}, "atoms_within_3.5_Å_xyz": "Al 0.73 1.29 -0.36; Zn 0.83 -1.07 0.91; In -1.35 0.38 1.39; O 1.21 0.39 -1.76; O -2.57 -1.12 -0.16; O 1.85 1.99 0.79; O 0.00 2.73 -1.03; O 2.70 -0.88 0.68; O -0.13 -2.81 0.86; O 0.58 -1.04 2.87; O -2.51 1.92 0.49; O -2.14 0.21 -2.49; Zn -2.05 -1.75 -1.97; O -0.35 1.45 3.02; In -0.16 0.65 -3.32", "trapped_electrons'_Kohn–Sham_level_eV": {"r²SCAN": -0.74, "HSE06": -1.39, "DD-PBE0": -2.24, "HISS": -1.99, "HSE06, relaxed": -1.43}, "formation_energy_eV": {"r²SCAN": 4.5, "HSE06": 4.24, "DD-PBE0": 4.3, "HISS": 4.7, "HSE06, relaxed": 4.24}, "a_lower_form_one_hop_away": {"hop": "the vacancy moves", "barrier_in_r²SCAN_eV": 1.91, "formation_energy_eV": {"r²SCAN": 4.31, "HSE06": 4.0, "DD-PBE0": 4.04, "HISS": 4.38, "HSE06, relaxed": 4.01}}}], "level_(+2/0)_from_the_conduction_edge_eV": {"r²SCAN": 0.46, "HSE06": 0.21, "DD-PBE0": -0.19, "HISS": -0.19, "HSE06, relaxed": 0.17}, "that_level_with_the_lower_forms_one_hop_away_eV": {"r²SCAN": 0.6, "HSE06": 0.38, "DD-PBE0": -0.01, "HISS": 0.08, "HSE06, relaxed": 0.38}, "stable_charge_at_the_conduction_edge,_before_any_hop": {"r²SCAN": "+2", "HSE06": "+2", "DD-PBE0": "0", "HISS": "0", "HSE06, relaxed": "+2"}, "those_methods_agree_on_it": false, "levels_with_every_charge_at_the_chosen_site_eV": {"(+2/+1)": {"r²SCAN": 1.08, "HSE06": 0.72, "DD-PBE0": 0.3, "HISS": 0.21, "HSE06, relaxed": 0.7}, "(+1/0)": {"r²SCAN": -0.16, "HSE06": -0.31, "DD-PBE0": -0.69, "HISS": -0.59, "HSE06, relaxed": -0.35}}, "correlation_energy_U_there,_the_second_electron's_level_less_the_first's_eV": {"r²SCAN": -1.25, "HSE06": -1.04, "DD-PBE0": -1.0, "HISS": -0.8, "HSE06, relaxed": -1.05}, "notes": ["At charge +1, in r²SCAN, the highest filled level lies over the conduction edge or within 0.6 eV of it, so in a larger cell the band may take its electrons.", "In HISS, the other charge is the stable one after that hop."], "note_on_the_runs": "A run of rough relaxations has up to four, with the time of all and the steps of the longest.", "run_times": ["rough r²SCAN relaxations of a search, in our DFT code, 37 runs (153 to 154 atoms): 78 to 2,570 s each on 4 vCPUs (AMD EPYC, Intel Xeon).", "relaxations with a learned potential, and not DFT, 2 runs (153 atoms): 6 to 7 s each on one shared H100.", "r²SCAN relaxation and single point, in our DFT code, 4 runs (153 to 154 atoms): 190 to 456 s each on 8 vCPUs (AMD EPYC, AMD EPYC 9755).", "single points in HSE06, DD-PBE0, HISS, with the search for lower states, in our DFT code, 4 runs (153 to 154 atoms): 35 to 141 s each on one H100.", "HSE06 relaxation and single point, in our DFT code, 4 runs (153 to 154 atoms): 21 to 58 s each on one H100.", "the molecule O₂ in each method, in our DFT code (2 atoms): 195 s on 8 vCPUs (AMD EPYC).", "r²SCAN force constants by finite differences, in our DFT code (154 atoms): 220 s on 8 vCPUs (AMD EPYC 9755).", "single points in r²SCAN, HSE06, DD-PBE0, HISS, with the search for lower states, in our DFT code (154 atoms): 97 s on one H100.", "single points in HSE06, with the search for lower states, in our DFT code (154 atoms): 32 s on one H100."]}